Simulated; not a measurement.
{"film": "amorphous In–Ga oxide (In:Ga = 1:2)", "defect": "one added H", "method": "Plane-wave PAW DFT in VASP 6.6.1, with the potentials In_d, Ga_d_GW, Zn, O and H, at 450 eV, in a periodic amorphous cell of about 72 metal atoms, made self-consistent at the one k-point (¼, ¼, ¼). Each run begins with a rough one in PBEsol, which in a charged cell gives a BRMIX warning, as it starts from neutral atoms. Every run is a single point at a structure that r²SCAN relaxed in our DFT code, in a cell that a learned potential had quenched. A defect's structure is a minimum from a search about one site. It needn't be the lowest there, nor its charge the stable one. The cell has one defect for about 100 O, and a uniform background cancels any charge. Its O are matched to the perfect film's by the least movement, which also names any vacant site, and a distance from the defect is from the nearest of that site and its H. r²SCAN and LAK are meta-GGAs, and HSE06 is a screened hybrid. A shift is a core electron's binding energy, as XPS sees it, less its element's mean in the perfect cell. An initial-state shift has no hole, and is that of the depth of r²SCAN's 1s level, for the metals too. A shift with the hole comes from the cost in total energy of taking an electron from one atom's O 1s, In 3d, Ga 2p or Zn 2p shell and out of the cell, while the valence electrons relax, without spin, and the atoms and the other core electrons are held. That cost less the 1s level's depth is set against its mean over eight O, or two atoms of that metal, drawn at random from the perfect cell, and the difference is added to the initial-state shift. A defect's cell is aligned with the perfect one on the levels of the half of the atoms that lie furthest from the defect. The atoms described are any hydroxyl's O, the nearest metal to any H on metal and, where electrons are trapped, the nearby metal or pair of metals whose spheres gain most s electrons in r²SCAN. Beside an H, those must also match the metals that hold the electrons in our DFT code. If that leaves no O or no metal, the most changed one is added, which is that within 4 Å whose 1s level the defect moves most, up or down. In, Ga and Zn count as bonded to O within 2.65, 2.35 and 2.5 Å, and to H within 2.45, 2.2 and 2.25, and H to O within 1.3.", "film's_making": "The film is modelled by 8 cubic, periodic and stoichiometric cells of 180 atoms, with no surface and no hydrogen of their own. A learned potential cooled each from a melt, at 10 K/ps from 1,900 to 700 K, at no pressure. r²SCAN relaxed the cells to zero pressure, though a cube keeps a shear stress of about 1 GPa, and aged them: it put a vacancy (neutral, and +2) or a proton at each O, or a hydride beside each metal atom, relaxed, undid that and relaxed again, and kept any form that was over 0.04 eV lower with no O–O or metal–metal bond. A wider search can still find lower ones. A sputtered or ALD film isn't made so, and its structure may differ.", "known_errors": "An initial-state shift can have the wrong sign beside a defect: in our first 450 or so defects, r²SCAN's hole added 0.4 to 1.0 eV at a hydroxyl, and took 0.3 to 1.0 eV from a metal with trapped electrons, 0.2 ± 0.1 from a hydride's metal and 0.1 ± 0.2 from an O beside a vacancy. Beside a charged defect that was alone, with no free carriers, the shifts would be roughly 0.2 eV higher for each positive charge and lower for each negative one, which can be 100% of them, and that isn't added. The few drawn atoms leave the zero of the shifts with a hole unsure by about 0.04 eV, or 8% of a shift of 0.5 eV. In five defects' cells, a cutoff of 600 eV or four k-points moved r²SCAN's shifts by at most 0.01 eV, or 2% of their mean size. Between gases, such shifts were within about 5% of those of PySCF with all electrons, though each metal had only two or three gases. No larger cell was tried, and no second code has repeated a film.", "lab_check": "Against hydroxyls' measured O 1s shifts in eight crystalline hydroxides and oxyhydroxides, r²SCAN's were 14% (0.16 eV) off on average, mostly too small, which passes our bar of 25%. LAK's and HSE06's were 12% off. In amorphous InGaZnO₄, ZnGa₂O₄ and ZnAl₂O₄, seven separations of O 1s from a metal's line, less the same in that metal's own oxide, were 92% (0.23 eV) off in r²SCAN, which misses that bar, though the sources themselves scatter by 0.1 to 0.3 eV. The shifts of metal–metal bonds in GaSe and InSe had the right sign and were 33% too small, but are too few for a test. No shift at a vacancy or a hydride was checked.", "series": "XPS shifts: added H atoms in amorphous In–Ga oxide (In:Ga = 1:2)", "cell": {"name": "cell 4, site 120", "atoms_with_no_defect": "In24 Ga48 O108", "side_Å": 13.1, "film's_density_g/cm³": 5.82}, "charge": "−1", "hydrogen_is": "a hydroxyl", "atoms_within_4_Å_of_the_defect_or_described_below,_by_their_numbers_in_this_cell,_xyz_in_Å": "H 180: 0.00 0.00 0.00; O 98: -0.20 -0.64 0.71; O 103: -0.35 1.64 -1.23; O 149: 0.58 -1.55 -1.54; Ga 71: 0.94 -2.15 0.19; O 77: 1.33 2.05 1.16; In 13: -2.28 -0.96 1.23; Ga 38: -2.24 1.16 -1.36; O 163: 2.63 -1.35 0.25; O 100: -2.95 0.87 0.30; Ga 39: 0.29 3.08 -0.19; O 84: -2.04 -0.18 -2.58; Ga 52: 1.11 1.39 2.85; In 16: -1.27 -2.04 -2.41; O 134: 1.57 -0.36 3.01; O 159: -2.52 -2.31 -0.45; O 120: 3.06 1.22 -1.16; Ga 51: 1.51 -1.12 -3.05; In 17: -0.15 -1.73 3.28; Ga 49: 3.07 -0.83 1.97; O 130: -0.65 1.86 3.22; O 148: 1.15 -3.04 2.00; Ga 32: 3.07 2.26 0.42; Ga 63: -0.12 2.56 -2.90; O 101: 0.10 -3.92 -0.09", "about_this_form": ["Its H is bonded as at charge +1, and metals nearby trap the two further electrons. Except in Ga-rich films with no In, such forms nearly always lie over their site's form at +1 in HSE06, even with the Fermi level at the conduction edge."], "atoms": [{"line": "O 1s of atom 98", "is": "a hydroxyl's O", "neighbours_(and_how_many_O_each_metal_has)": "Ga at 1.96 Å (5 O), In at 2.17 Å (4 O); H at 0.978 Å", "from_the_defect_Å": 0.98, "in_the_perfect_film": "Ga at 1.95 Å (5 O), In at 2.10 Å (5 O), In at 2.15 Å (5 O)", "moved_from_there_Å": 1.19, "initial-state_shift_in_r²SCAN_eV": 0.33, "of_which_the_change_from_the_perfect_film_eV": 0.46, "shift_with_the_hole_eV": {"r²SCAN": 0.8, "LAK": 0.89, "HSE06": 0.76}}, {"line": "In 3d of atom 17", "is": "a metal with a share of the trapped electrons", "neighbours": "O at 2.18, 2.21, 2.25 and 2.56 Å; nearest metal In at 3.06 Å", "from_the_defect_Å": 3.71, "in_the_perfect_film": "O at 2.10, 2.11, 2.11, 2.12 and 2.18 Å; nearest metal Ga at 3.09 Å", "moved_from_there_Å": 0.22, "s_electrons_gained_in_r²SCAN": 0.21, "initial-state_shift_in_r²SCAN_eV": 0.24, "of_which_the_change_from_the_perfect_film_eV": 0.06, "shift_with_the_hole_eV": {"r²SCAN": -0.45, "LAK": -0.41, "HSE06": -0.52}}, {"line": "In 3d of atom 13", "is": "a metal with a share of the trapped electrons", "neighbours": "O at 2.13, 2.16, 2.16 and 2.17 Å; nearest metal In at 3.06 Å", "from_the_defect_Å": 2.77, "in_the_perfect_film": "O at 2.07, 2.09, 2.10, 2.15 and 2.39 Å; nearest metal Ga at 3.22 Å", "moved_from_there_Å": 0.6, "s_electrons_gained_in_r²SCAN": 0.06, "initial-state_shift_in_r²SCAN_eV": 0.47, "of_which_the_change_from_the_perfect_film_eV": 0.34, "shift_with_the_hole_eV": {"r²SCAN": -0.05, "LAK": -0.07, "HSE06": -0.06}}], "other_atoms_within_4_Å": {"columns": "the atom (and its neighbours), its distance from the defect in Å, its initial-state shift in r²SCAN, and the change in that from the perfect film, in eV", "rows": ["O 103 (Ga3) 2.09 0.28 0.24", "O 149 (InGa2) 2.26 -0.39 -0.10", "Ga 71 (5 O) 2.36 0.10 0.07", "O 77 (Ga3) 2.70 0.18 0.08", "Ga 38 (4 O) 2.87 -0.12 0.14", "O 163 (Ga3) 2.96 -0.11 0.15", "O 100 (In2Ga) 3.09 0.21 -0.03", "Ga 39 (5 O) 3.10 0.15 0.04", "O 84 (InGa2) 3.29 -0.85 0.01", "Ga 52 (4 O) 3.36 0.29 -0.03", "In 16 (6 O) 3.40 -0.37 0.22", "O 134 (InGa2) 3.42 0.10 -0.24", "O 159 (In3Ga) 3.45 0.24 0.12", "O 120 (Ga3) 3.49 0.43 0.14", "Ga 51 (4 O) 3.59 0.10 0.00", "Ga 49 (4 O) 3.74 -0.13 0.13", "O 130 (Ga3) 3.78 0.84 0.06", "O 148 (In2Ga2) 3.81 0.22 0.04", "Ga 32 (5 O, was 4 O) 3.84 0.34 0.14", "Ga 63 (4 O) 3.87 0.29 0.14", "O 101 (In2Ga2) 3.92 0.37 0.06"]}, "initial-state_shifts_in_r²SCAN_of_the_cell's_107_O_other_than_a_hydroxyl's": {"mean_change_from_the_perfect_film_of_the_12_within_4_Å_eV": 0.04, "greatest_eV": {"here": 0.84, "at_the_same_sites_in_the_perfect_film": 0.87}, "number_over_+0.8_eV": {"here": 1, "at_the_same_sites_in_the_perfect_film": 2}}, "rough_addition_to_the_shifts_beside_the_defect_if_it_were_alone,_with_no_background_or_free_carriers,_as_a_point_charge_in_the_film's_calculated_static_permittivity_eV": -0.2, "mean_seconds_for_one_hole_on_16_vCPUs,_with_the_last_two_starting_from_r²SCAN's_orbitals": {"the start in PBEsol": 284, "r²SCAN": 423, "LAK": 550, "HSE06": 2801}, "run_times": ["r²SCAN ground state, with core levels and field gradients, in VASP, 2 runs (180 to 181 atoms): 640 to 738 s each on 16 vCPUs (AMD EPYC, Intel Xeon).", "single points with a core hole in r²SCAN, then LAK, then HSE06, in VASP, 3 runs (181 atoms): 3,113 to 4,736 s each on 16 vCPUs (Intel Xeon).", "LAK ground state, with core levels and field gradients, in VASP (181 atoms): 921 s on 16 vCPUs (AMD EPYC).", "HSE06 ground state, with core levels and field gradients, in VASP (181 atoms): 4,139 s on 16 vCPUs (AMD EPYC)."]}